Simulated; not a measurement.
{"formula": "ThC", "space_group": "Fm-3m", "property": "relaxed structure and ground state", "method": {"name": "r²SCAN+rVV10", "program": "dft", "spin_orbit_shift_from": {"band gap": "r²SCAN+rVV10+SOC", "formation energy": "r²SCAN+rVV10+SOC"}, "in_general": "The crystal is relaxed with density functional theory in a plane-wave PAW code, using r²SCAN+rVV10, with spin. That is r²SCAN, a meta-GGA functional, with the nonlocal rVV10 term for dispersion forces. DFT starts from a learned potential's guess (PET-MAD or PET-OMat) where that lies near the starting structure, and from the starting structure too where the guess goes far. A few collinear magnetic orders are tried wherever a moment survives, and the relaxation keeps the starting symmetry unless such an order lowers it. All this is at 0 K, for perfectly ordered crystals, without zero-point energy, spin–orbit coupling or a Hubbard U."}, "notes": ["Thorium has no stable isotope, so this crystal is radioactive."], "structure": {"cell": {"a": 5.348}, "sites": [["Th", "4a", 0, 0, 0], ["C", "4b", 0.5, 0.5, 0.5]], "relaxed_in": "r²SCAN+rVV10", "starting_structure": "a calculated one from the Materials Project", "before_relaxation": {"space_group": "Fm-3m", "cell": {"a": 5.363}, "sites": [["Th", "4a", 0, 0, 0], ["C", "4b", 0.5, 0.5, 0.5]]}}, "values": {"volume_Å3_per_atom": 19.12, "density_g_per_cm3": 10.6, "formation_energy_eV_per_atom": -0.426, "cohesive_energy_eV_per_atom": 7.46, "band_gap_eV": 0.0, "formation_energy_with_spin_orbit_eV_per_atom": -0.453, "band_gap_with_spin_orbit_eV": 0.0, "magnetic_order": "none"}, "notes_on_the_results": {"notes": ["Relaxed ThC: space group Fm-3m, 2 atoms in the primitive cell, 19.12 Å³ per atom, 10.60 g/cm³", "Neighbours: Th has 6 C at 2.67 Å and 12 Th at 3.78 Å [ThC₆ octahedron]. C has 6 Th at 2.67 Å.", "Formation energy: −0.426 eV per atom, from fcc Th (space group Fm-3m) and graphite (space group P6_3/mmc).", "Cohesive energy: 7.46 eV per atom, from free atoms. The elements' own are Th 6.35, C 7.71. Th's measured enthalpy of sublimation is 6.2 eV (the OECD NEA's Chemical Thermodynamics). The method's error in an element's own can carry over to a compound's. The calculated values leave out spin–orbit coupling, which raises the cohesive energy of this crystal by 0.02 eV per atom, to 7.48. That estimate combines the change in its formation energy with those in the elements' own cohesive energies.", "Magnetism: no moments. No lower state came from starting with parallel spins.", "Band gap (r²SCAN+rVV10): none, so it is a metal. The density of states at the Fermi level, averaged over about 0.1 eV, is 0.41 per eV per atom.", "In r²SCAN+rVV10 it is a metal with spin–orbit coupling and without it. The coupling raises the density of states at the Fermi level by 0.14 per eV per atom, to 0.55.", "In r²SCAN+rVV10 the coupling lowers the formation energy by 0.027 eV per atom, to −0.453."]}, "run_times": {"this_calculation": ["r²SCAN+rVV10 single point, 4 runs (2 atoms): from 5 s (6×6×6 k-mesh, spin-polarised) to 9 s (11×11×11 k-mesh, light settings) on 4 vCPUs (Intel Xeon), summing to 28 s.", "r²SCAN+rVV10 relaxation, 2 runs (2 atoms): 8 s (5,488 k-points, 4 steps) and 9 s (14×14×14 k-mesh, 5 steps) on 4 vCPUs (Intel Xeon).", "r²SCAN+rVV10 single point with band energies (2 atoms, 11×11×11 k-mesh, bands at 177 k-points): 3 s on 4 vCPUs (AMD EPYC 9R05).", "r²SCAN+rVV10 single point with density of states (2 atoms, 15×15×15 k-mesh): 5 s on 4 vCPUs (AMD EPYC 9R45).", "r²SCAN+rVV10+SOC single point with density of states (2 atoms, 15×15×15 k-mesh): 6 s on 4 vCPUs (Intel Xeon 6975P-C).", "Together these used 3.9 vCPU-minutes."]}}